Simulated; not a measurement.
{"formula": "Pd4ZnAl3", "space_group": "R-3m", "property": "relaxed structure and formation energy", "method": {"name": "r²SCAN", "program": "dft", "known_error": "On alloys and other crystals with few anions or none in our tests, it missed measured formation enthalpies by 0.05 eV per atom and volumes by 1.5% on average. Its competing phases and elements may have used any of our builds. Put on one zero, their energies agreed within 0.13 meV per atom in nine of ten, but about one magnetic run in fifty ended in another state."}, "notes": ["A learned potential took the relaxation's first steps, and DFT finished it. No distortion of lower symmetry was looked for, except any that an order of spins or orbitals brings, so the crystal may be unstable against one.", "The hull is built from a list of measured and predicted phases of these elements, in the same method. Most of those were relaxed by a learned potential and then loosely by DFT, which in a few left the potential's cell as it was.", "In our tests the cohesive energies of 22 transition metals missed by 0.4 eV per atom on average, and a compound carries its elements' errors in proportion.", "The states at the Fermi level are averaged over about 0.1 eV.", "A label such as Pd1 counts that element's sites, in the structure's order.", "The formation energy is relative to fcc Pd (ferromagnetic in r²SCAN, unlike the real metal; the moments lower that metal by about 10 meV per Pd atom), hcp Zn and fcc Al.", "Our list of phases has no other structure of this formula, so none was compared."], "structure": {"cell": {"a": 4.308, "c": 21.115}, "sites": [["Pd", "6c", 0, 0, 0.1266], ["Pd", "6c", 0, 0, 0.3766], ["Zn", "3a", 0, 0, 0], ["Al", "3b", 0, 0, 0.5], ["Al", "6c", 0, 0, 0.251]], "relaxed_in": "r²SCAN", "before_relaxation": {"source": "a calculated one from the Alexandria database", "space_group": "R-3m", "cell": {"a": 4.345, "c": 21.298}, "sites": [["Pd", "6c", 0, 0, 0.1271], ["Pd", "6c", 0, 0, 0.3774], ["Zn", "3a", 0, 0, 0], ["Al", "3b", 0, 0, 0.5], ["Al", "6c", 0, 0, 0.2519]]}}, "values": {"formation_energy_eV_per_atom": -0.822, "energy_above_hull_meV_per_atom": 21, "cohesive_energy_eV_per_atom": 4.4, "band_gap_eV": 0.0, "states_at_fermi_level_per_eV_per_atom": 0.33, "unenhanced_sommerfeld_coefficient_mJ_per_K2_per_mol_of_atoms": 0.77, "density_g_per_cm3": 8.4, "volume_Å3_per_atom": 14.14, "magnetic_order": "none", "dimensions_of_bonding": 3, "is_polar": false, "nearest_neighbours_Å": {"Pd–Al": 2.61, "Pd–Zn": 2.65}, "neighbours": {"Pd1": "7 Al (4 at 2.63 and 3 at 2.66 Å), 1 Zn at 2.67 Å and 6 Pd (3 at 3.01 and 3 at 3.05 Å)", "Pd2": "5 Al (1 at 2.61, 3 at 2.62 and 1 at 2.65 Å), 3 Zn at 2.65 Å and 6 Pd (3 at 3.05 and 3 at 3.09 Å)", "Zn": "8 Pd (6 at 2.65 and 2 at 2.67 Å) and 6 Al at 3.03 Å", "Al1": "8 Pd (2 at 2.61 and 6 at 2.63 Å) and 6 Al at 3.06 Å", "Al2": "8 Pd at 2.62 to 2.66 Å, 3 Zn at 3.03 Å and 3 Al at 3.06 Å"}, "lowest_mixture_of_other_formulas": [{"formula": "PdAl", "space_group": "P2_13", "share_of_atoms": 0.75, "formation_energy_eV_per_atom": -0.926, "structure_is_from": "the Materials Project"}, {"formula": "PdZn", "space_group": "P4/mmm", "share_of_atoms": 0.25, "formation_energy_eV_per_atom": -0.596, "structure_is_from": "the Materials Project"}], "energy_above_that_mixture_meV_per_atom": 21}, "notes_on_the_results": {"notes": ["The relaxed crystal is itself among the listed phases, one from Alexandria.", "No lower state came from starting with parallel spins."]}, "run_times": {"relaxation_and_ground_state": ["The learned potential PET-MAD, first guess at the structure, which DFT may not use (8 atoms): 15 s on 4 vCPUs (AMD EPYC).", "r²SCAN single point, 5 runs (8 atoms): from 4 s (108 k-points, spin-polarised) to 16 s (256 k-points, spin-polarised, light settings) on 4 vCPUs (Intel Xeon), summing to 55 s.", "r²SCAN relaxation (8 atoms, 392 k-points, 6 steps): 13 s on 4 vCPUs (Intel Xeon 6975P-C).", "r²SCAN single point with band energies (8 atoms, 500 k-points, bands at 213 k-points): 41 s on 4 vCPUs (AMD EPYC 7R43).", "Together these used 8.3 vCPU-minutes."]}}